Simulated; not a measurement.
{"formula": "LiCl", "space_group": "Fm-3m", "property": "the electronic and static permittivities, Born charges and optical vibrations at Γ", "method": {"name": "the dielectric response, starting from the crystal as relaxed in r²SCAN+D3", "program": "our DFT code", "run_in": "r²SCAN+D3", "as_run": ["Our DFT code calculated the response to a field and the vibrations at Γ by perturbation theory in r²SCAN+D3, for the relaxed crystal."], "by_quantity": ["birefringence: r²SCAN+D3, of the electrons alone, at long wavelengths; in size", "refractive index: r²SCAN+D3, of the electrons alone, at long wavelengths"], "in_general": "Perturbation theory gives the electronic permittivity and, except in most magnets, the Born charges. Where it can't take the ground state's functional, another stands in. Harmonic vibrations give the ions' part. Against measurements, r²SCAN's electronic permittivity was typically 5% off (HSE06's 2%), at worst 31% high or 66% low, and the top frequency 3%. Across 120 crystals, r²SCAN's static permittivity was typically 4% off below 20, and 21% above. Our DFT code gives the electrons' response and force constants. A repeat uses VASP. Our own scripts take slopes where runs give only forces or Berry phases, impose symmetry and sum rules, find the modes, and apply Gonze and Lee's formulas."}, "notes": ["Our DFT code calculated the response to a field and the vibrations at Γ by perturbation theory in r²SCAN+D3, for the relaxed crystal."], "structure": {"cell": {"a": 5.061}, "sites": [["Li", "4a", 0, 0, 0], ["Cl", "4b", 0.5, 0.5, 0.5]], "relaxed_in": "r²SCAN+D3", "starting_structure": "a measured one from the Crystallography Open Database"}, "values": {"electronic_permittivity": 2.87, "static_permittivity": 10.7, "refractive_index": 1.693, "birefringence": 0, "lowest_optical_vibration_at_Γ_in_cm⁻¹": 213, "highest_vibration_at_Γ_without_the_longitudinal_shift_in_cm⁻¹": 213, "highest_vibration_at_Γ_with_the_longitudinal_shift_in_cm⁻¹": 412}, "notes_on_the_results": {"notes": ["Electronic permittivity ε∞, with the ions held: 2.87. Well below the gap and above the vibrations, the mean gives a refractive index of 1.693.", "Born charges in e, as means over directions: Li +1.17, Cl −1.17.", "Static permittivity, with the ions free and the cell held: 10.7. The ions' part comes from the vibration at 213 cm⁻¹, whose kinetic energy is 84% Li and 16% Cl.", "Optical vibrations at Γ, without the longitudinal shift, in cm⁻¹: 213* (×3). Those marked * are infrared-active. With the field that a long polar wave brings, the highest frequency in any direction is 412 cm⁻¹."]}, "run_times": {"this_calculation": ["Our DFT code, r²SCAN+D3 DFPT Γ-point phonons, permittivity and Born charges with their ground state (2 atoms, 7×7×7 k-mesh): 3 s on 4 vCPUs (Intel Xeon)."]}}